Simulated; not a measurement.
{"fragment": "CH3NCH", "formula": "C2H4N", "face": "Ni(111)", "about": "Part of a network of reactions for the thermal atomic layer deposition of Ni on itself. The slab was cut from the crystal at rev-vdW-DF2's lattice (a = 3.497 Å), and is 6.1 Å thick, with its lowest 50% of atoms held. It's a magnet in rev-vdW-DF2, with up to 0.7 μB on an atom, and the learned potentials that proposed its structures take no spin. In rev-vdW-DF2's tests of this slab with Cl, CO and an adatom, a finer k-mesh than the energies' moved an energy of adsorption by up to 0.01 eV (0.8%), a wider cell (where the site was the same) by 0.007 eV (0.4%), and more held layers by 0.01 eV (0.6%), where the percentages are of those energies' mean size. r²SCAN+rVV10 makes the clean slab a stronger magnet than rev-vdW-DF2 does (0.81 μB an atom against 0.65), and can stand apart on it: counted from CH₄ and H₂, it puts a C atom 0.48 eV higher, against at most 0.13 on the pure metals without spin.", "method": "Plane-wave PAW DFT. rev-vdW-DF2 made the structures and vibrations, from starts that learned potentials proposed, and r²SCAN+rVV10, optB88-vdW and RPBE are single points on those structures. optB88-vdW is close kin to rev-vdW-DF2, so their agreement shows little, and RPBE has no dispersion, so it binds large fragments too weakly. A star marks what is adsorbed. Each fragment is alone in its cell on a clean face, where a film that grows is crowded and rough. Energies are electronic, with no zero-point energy unless they say so. The slab is Ni64, with its lowest 32 atoms held, in a cell of 0.85 nm² by 22.5 Å, with a dipole correction. Its k-mesh is 2×2 shifted for structures and 3×3 shifted for energies, which are extrapolated from a Gaussian smearing of 0.2 eV. Each energy had a search for lower electronic states. rev-vdW-DF2's also tested for a magnet, and the other methods have spin only where it found one. Free molecules and solids were relaxed in rev-vdW-DF2 too, in cells and meshes of their own, and each method has one cutoff for them and the slab. Atoms count as bonded within 1.22 times the sum of their covalent radii plus 0.1 Å, and hollows of different stacking aren't told apart. Wavenumbers are with the slab held still, so by the reduced mass the stretch of a bond to one of its atoms is too low, by up to about half where that atom is much the lighter.", "search": "The learned potential PET-MAD relaxed 112 starts, which were made by docking it at random sites. It then tried 64 changes to the lowest. Another learned potential relaxed 144 more starts. DFT relaxed 5 of the proposed structures.", "known_errors": ["Against 9 binding energies of H, O and small molecules on Ru, Rh and Ir, derived from measurements, the mean absolute error was 0.33 eV (29% of the mean size) in rev-vdW-DF2, 0.49 (43%) in r²SCAN+rVV10, 0.33 (29%) in optB88-vdW and 0.29 (25%) in RPBE. In rev-vdW-DF2, all of them were too strong. RPBE's error is mostly that of NH₃ and two alkanes, which it binds too weakly or not at all. In rev-vdW-DF2, 7 differences between them of over 0.2 eV (0.61 on average) were 25% off, and 100% had the right sign. So rev-vdW-DF2 missed our pass mark (0.2 eV and 25%, with differences under 50% off and 85% right in sign). Trends between faces are barely tested. No measured case had a halogen, a precursor or a large ligand, or was on Mo or a compound.", "A random 75 early fragments were searched again, about three times as hard and from another seed. In rev-vdW-DF2 that found a state over 0.1 eV lower (3% of a mean formation energy) in 6 of them, by at most 0.8 eV. The larger ones among them had had about 50 to 65 starts on PET-MAD, where later ones have 112."], "first_starts_that_became_something_else_on_PET-MAD": {"CH3NC* + H*": 2}, "formation_energy_eV": {"reaction": "2 CH4(g) + NH3(g) → CH3NCH* + 3.5 H2(g)", "rev-vdW-DF2": 1.85, "r²SCAN+rVV10": 2.12, "optB88-vdW": 1.84, "RPBE": 3.07, "range": "1.23 eV, 55% of their mean size (0.28 eV without RPBE)", "signs": "agree"}, "in_rev-vdW-DF2": {"bonded": "C to 2 Ni; N to 2 Ni", "bonds_to_the_slab_Å": {"C1–Ni(s)": [1.86, 2.04], "N3–Ni(s)": [1.92, 2.02]}, "own_bonds_Å": {"C1–H2": 1.1, "C1–N3": 1.34, "N3–C4": 1.47, "C4–H5": 1.1, "C4–H6": 1.1, "C4–H7": 1.1}, "bader_charge_e": -0.4, "bader_charges_e": {"C1": 0.22, "H2": 0.06, "N3": -1.09, "C4": 0.32, "H5": 0.02, "H6": 0.03, "H7": 0.04}, "work_function_eV": {"clean": 5.33, "with_it": 4.39}, "d_band_centre_of_the_bonded_atoms_when_clean_eV": -1.46, "moment_of_the_cell_μB": {"clean": 41.45, "with_it": 40.31}, "largest_move_of_a_slab_atom_Å": 0.14, "wavenumbers_cm-1": "108 116 144 210 271 323 395 615 764 925 1075 1077 1187 1291 1391 1418 1430 2926 2949 3001 3016", "poses_and_their_eV_above_it_on_the_structures_mesh": [["C to 2 Ni; N to 2 Ni", 0.0], ["C to 3 Ni; N to 3 Ni", 0.07], ["C to 3 Ni; N to 3 Ni", 0.11]], "structure_Å": "C1 0.00 0.00 1.53; H2 0.08 0.64 2.42; N3 -0.70 -1.15 1.62; C4 -1.34 -1.57 2.87; H5 -1.66 -0.69 3.45; H6 -2.21 -2.20 2.64; H7 -0.62 -2.16 3.46; Ni(s) 1.10 -0.01 0.03; Ni(s) -1.48 -0.04 0.13; Ni(s) -0.21 -2.22 0.11"}, "run_times": ["a search for a fragment's poses with the learned potential PET-MAD (71 atoms): 367 s on 16 vCPUs (AMD EPYC).", "relaxations with a learned potential, and not DFT (71 atoms): 22 s on one shared H100.", "rev-vdW-DF2 relaxation of a slab, 6 runs (64 to 71 atoms): 78 to 1,218 s each on 16 vCPUs (AMD EPYC, Intel Xeon).", "rev-vdW-DF2 single point on a slab, with a search for lower electronic states, 4 runs (64 to 71 atoms): 145 to 276 s each on 16 vCPUs (AMD EPYC, Intel Xeon).", "r²SCAN+rVV10 single point on a slab, with a search for lower electronic states, 2 runs (64 to 71 atoms): 550 to 778 s each on 16 vCPUs (Intel Xeon).", "optB88-vdW single point on a slab, with a search for lower electronic states, 2 runs (64 to 71 atoms): 158 to 275 s each on 16 vCPUs (AMD EPYC).", "RPBE single point on a slab, with a search for lower electronic states, 2 runs (64 to 71 atoms): 249 to 316 s each on 16 vCPUs (Intel Xeon).", "rev-vdW-DF2 force constants of an adsorbate by finite differences in the DFT code, 2 runs (71 atoms): 494 to 1,480 s each on 16 vCPUs (Intel Xeon)."]}